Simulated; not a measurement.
{"formula": "Ba2Fe(BO3)2", "space_group": "P-1", "property": "magnetic ground state among collinear orders", "method": {"name": "r²SCAN+U (U = 2.5 eV on Fe)", "program": "dft", "known_error": "On oxides and halides with a U in our tests, it told rightly whether a magnet has a net moment or is an antiferromagnet in 158 of 184, missed measured ordered moments by 0.3 μB on average, and gave an order to 10 of 11 that really have none. Its competing phases and elements may have used any of our builds. Put on one zero, their energies agreed within 0.13 meV per atom in nine of ten, but about one magnetic run in fifty ended in another state."}, "notes": ["The moments are spins alone, and a site's is that within a sphere whose radius is about 0.4 of its atom's shortest bond.", "In our tests on oxides, the gap in r²SCAN with a U missed measured ones by 0.5 eV on average, and was about as often too wide as too narrow."], "caution": "Some of these results are doubtful; see the notes after them.", "values": {"magnetic_order": "antiferromagnetic", "kind_of_order_is_decided_in_this_method": true, "net_moment_μB_per_formula_unit": 0.0, "site_moments_μB": {"Fe": [3.45, -3.45]}, "list_of_orders": [{"order": "the ground state's order (spins opposed in all of the Fe–Fe pairs at 5.31 Å, all at 5.43 Å and all at 6.29 Å)", "energy_meV_per_magnetic_atom": -6.0}, {"order": "spins opposed in all of the Fe–Fe pairs at 5.31 Å, all at 5.43 Å and none at 6.29 Å", "energy_meV_per_magnetic_atom": -5.6}, {"order": "spins opposed in all of the Fe–Fe pairs at 5.31 Å, none at 5.43 Å and all at 6.29 Å", "energy_meV_per_magnetic_atom": -5.2}, {"order": "spins opposed in all of the Fe–Fe pairs at 5.31 Å, none at 5.43 Å and none at 6.29 Å", "energy_meV_per_magnetic_atom": -4.8}, {"order": "parallel spins", "energy_meV_per_magnetic_atom": 0}]}, "structure": {"cell": {"a": 5.308, "b": 5.427, "c": 6.29, "alpha": 113.44, "beta": 91.01, "gamma": 118.65}, "sites": [["Ba", "2i", 0.2146, 0.4286, 0.6799], ["Fe", "1a", 0, 0, 0], ["B", "2i", 0.4258, 0.8576, 0.2317], ["O", "2i", 0.2703, 0.9798, 0.7401], ["O", "2i", 0.2711, 0.5467, 0.189], ["O", "2i", 0.2757, 0.0129, 0.2421]], "relaxed_in": "r²SCAN+U (U = 2.5 eV on Fe)", "starting_structure": "a calculated one from the Alexandria database"}, "ground_state": {"method": "r²SCAN+U", "program": "dft", "energy_above_hull_meV_per_atom": 0}, "notes_on_the_results": {"notes": ["By their coarse meshes of k-points, the list's energies can be several meV off.", "The lowest calculated mixture of competing phases rests on the fitted energy of Fe, with which that metal's compounds are usually off by 0.1 eV for each of its atoms, and seldom by over 0.3. Alloys and other metal-rich compounds of Fe are left out in r²SCAN+U, and one of them might lower the mixture.", "Spins are opposed in all of the Fe–Fe pairs at 5.31 Å and in all at 5.43 Å. The spins form alternating (1 −1 1) layers, 4.0 Å apart.", "This is the lowest state found from nine collinear starts. The list's distances and energies, per Fe, are from rougher runs with fewer k-points, on the structure relaxed from parallel spins. With the full k-points, and relaxed only where that promised a gain, this state lies 6.0 meV per Fe below parallel spins. Relaxing this order promised next to no gain, so its structure is the one to which the parallel start relaxed. The list leaves out further states, from −1.8 up.", "The electrons with a U may settle in several states, and this is the lowest that a search found in this cell."]}}